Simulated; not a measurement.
{"formula": "Fr2NaMoI6", "space_group": "Fm-3m", "property": "refractive index and optical absorption", "method": {"name": "r²SCAN+U+rVV10 by independent particles, moved to HSE06's gap, without excitons, local fields, phonons or spin–orbit coupling", "program": "dft", "known_error": "We have no test on magnets, and in our tests on 54 other crystals with direct gaps over 1.2 eV, it missed the refractive index measured below the gap by 3% on average."}, "notes": ["In a magnet one shift for all transitions is crude, and those within an ion's own shell, which colour many such crystals, are missing. If p, d or f levels of I form a band edge, spin–orbit coupling mixes them, which can brighten a weak or forbidden transition, though not one that parity forbids.", "Spin–orbit coupling, which is left out, may change the gap and this spectrum.", "The onsets share the error of HSE06's gap. In our one test on a magnet of a 4d or 5d metal HSE06's gap was about 2 eV wider than the measured one, and in 44 magnetic insulators of 3d metals it missed by 0.7 eV on average.", "The remaining notes are on the crystal's structure and ground state.", "Nearly all the compounds of Fr from which the hull is built are copies of like elements' compounds, so a missing competing phase is likelier than usual.", "r²SCAN+U+rVV10 can choose the wrong magnetic order, or give one to a crystal that really has none."], "caution": "Some of these results are doubtful; see the notes after them.", "structure": {"cell": {"a": 11.842}, "sites": [["Fr", "8c", 0.25, 0.25, 0.25], ["Na", "4a", 0, 0, 0], ["Mo", "4b", 0.5, 0.5, 0.5], ["I", "24e", 0.2609, 0, 0]], "relaxed_in": "r²SCAN+U+rVV10 (U = 2.7 eV on Mo)", "starting_structure": "a guess, made by putting other elements into another crystal's structure, with its cell estimated from like compounds, by learned potentials and a fit to DFT's volumes"}, "values": {"refractive_index_at_long_wavelengths": 2.03, "electronic_permittivity": 4.11, "refractive_index_at_589_nm": 2.13, "abbe_number": null, "onset_of_direct_absorption_at_1_per_μm_eV": 3.06, "onset_above_band_gap_eV": 0.5, "onset_of_direct_absorption_at_10_per_μm_eV": 3.32, "direct_absorption_at_589_nm_per_μm": 0, "efficiency_of_an_ideal_solar_cell_0.5_μm_thick_by_direct_absorption_percent": 3.7}, "ground_state": {"method": "r²SCAN+U+rVV10", "program": "dft", "energy_above_hull_meV_per_atom": 20, "magnetic_order": "antiferromagnetic"}, "notes_on_the_results": {"notes": ["Every transition is moved up by 0.55 eV, which makes the least direct gap 2.56 eV, as in HSE06. That is also its band gap.", "The transition across r²SCAN+U+rVV10's least direct gap is forbidden or nearly so: its Kane energy 2|p|²/m is under 0.01 eV. The first transition at that point whose mean Kane energy is 1 eV or more lies 0.58 eV higher.", "Direct absorption that is under 1 per μm, but can still matter in a thick piece, begins at the least direct gap of 2.56 eV.", "The polarisations' onsets lie close together: their spread, from where one reaches 1 per μm to where all do, is 0.01 eV.", "Up to 10 eV, the mean ε₂, smoothed by 0.1 eV, has 5 peaks, of which the lowest in energy and the most prominent are 2.7 at 3.5 eV, 4.6 at 5.1 eV, 6.0 at 7.3 eV and 4.4 at 9.3 eV.", "The index rises by 0.0953 from 656 to 486 nm, for an Abbe number of 11.8, which doesn't count, since the crystal absorbs at or near those wavelengths.", "Sunlight (AM1.5G) offers 5.5 mA/cm² above the band gap of 2.56 eV, of which a film 500 nm thick on a mirror, with no reflection at its front, absorbs 1.8. With only the radiative loss of a perfect absorber with that gap, a film's efficiency would be 3.7%.", "The order of its spins splits polarisations that the given structure makes alike, so the spread of the onsets is unsure, and the birefringence may owe something to that order.", "The remaining notes are on the crystal's structure and ground state.", "The ground state's band edges weren't searched for again with spin–orbit coupling, so its gap with that may be too wide.", "The gap in r²SCAN+U+rVV10 may be too narrow, but a U on Mo or W can also open a gap in a crystal that is really a metal."]}, "run_times": {"this_property": ["HSE06 single point (20 atoms, 4 k-points, spin-polarised): 23 s on 32 vCPUs (Intel Xeon).", "r²SCAN+U+rVV10 single point with independent-particle optics, 2 runs (20 atoms, 64 k-points, spin-polarised): 4.1 min (1 k-point for the optics, 54 empty bands) and 54 min (147 empty bands, k·p interpolation between the k-points) on 16 vCPUs (Intel Xeon).", "Together these used 16 vCPU-hours."]}}